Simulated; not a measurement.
{"formula": "MgPu2O8", "space_group": "C2/m", "property": "refractive index and optical absorption", "method": {"name": "r²SCAN by independent particles, moved to HSE06's gap, without excitons, local fields, phonons or spin–orbit coupling", "program": "dft", "known_error": "We have no test on magnets, and in our tests on 54 other crystals with direct gaps over 1.2 eV, it missed the refractive index measured below the gap by 3% on average."}, "notes": ["In a magnet one shift for all transitions is crude, and those within an ion's own shell, which colour many such crystals, are missing. With Pu, spin–orbit coupling could lower the edge by anything from almost nothing to about 1.2 eV, and no value from this spectrum is corrected for that. If p, d or f levels of Pu form a band edge, spin–orbit coupling mixes them, which can brighten a weak or forbidden transition, though not one that parity forbids, and can shrink the spread between polarisations. r²SCAN misplaces the f levels of Pu, so the transitions from or to them are unreliable.", "Spin–orbit coupling, which is left out, splits a partly filled f shell, and may change the gap and this spectrum markedly.", "The onsets share the error of HSE06's gap. We have no test on such magnets, and in our tests on four magnetic dioxides of actinides HSE06 missed the measured gap by 0.3 eV on average.", "The remaining notes are on the crystal's structure and ground state.", "A partly filled 5f shell has several states in r²SCAN, and a calculation can end in one that is up to 0.1 eV per atom above the lowest, with another gap and another ranking of the magnetic orders.", "r²SCAN puts the filled 5f levels of plutonium too high and the empty ones too low, so the real gap may be much wider than r²SCAN's, as it was by 1.5 to 2 eV in our tests of three dioxides.", "With spin–orbit coupling a gap in r²SCAN is usually too narrow, so it needn't be nearer the real one than the gap without.", "r²SCAN can choose the wrong magnetic order, or give one to a crystal that really has none."], "caution": "The crystal's structure or ground state is in some doubt; see the notes after the results.", "structure": {"cell": {"a": 9.124, "b": 6.538, "c": 4.799, "beta": 99.13}, "sites": [["Mg", "2a", 0, 0, 0], ["Pu", "4i", 0.3534, 0, 0.7332], ["O", "4i", 0.1525, 0, 0.7403], ["O", "4i", 0.4332, 0, 0.2302], ["O", "8j", 0.1396, 0.2197, 0.2453]], "relaxed_in": "r²SCAN", "starting_structure": "a calculated one from the Alexandria database"}, "values": {"refractive_index_at_long_wavelengths": 2.25, "electronic_permittivity": 5.06, "refractive_index_at_589_nm": 2.37, "refractive_index_at_589_nm_by_polarisation": {"nearly perpendicular to the ab plane": 1.86, "along b": 2.54, "at 3° from a": 2.64}, "birefringence_at_long_wavelengths": 0.674, "birefringence_at_589_nm": 0.783, "abbe_number": 12, "onset_of_direct_absorption_at_1_per_μm_eV": 3.23, "onset_above_band_gap_eV": 0.15, "onset_of_direct_absorption_at_10_per_μm_eV": 3.41, "direct_absorption_at_589_nm_per_μm": 0, "efficiency_of_an_ideal_solar_cell_0.5_μm_thick_by_direct_absorption_percent": 2.6}, "ground_state": {"method": "r²SCAN", "program": "dft", "energy_above_hull_meV_per_atom": 129, "magnetic_order": "antiferromagnetic"}, "notes_on_the_results": {"notes": ["Every transition is moved up by 1.32 eV, which makes the least direct gap 3.16 eV, as in HSE06. The band gap in HSE06 is 3.07 eV, and without phonons nothing is absorbed between the two.", "The transition across r²SCAN's least direct gap is weak: its Kane energy 2|p|²/m is 0.02 eV, as a mean over polarisations. No transition at that point up to 3.0 eV higher has a mean Kane energy of 1 eV.", "Some polarisation reaches 1 per μm at 3.18 eV, and at 3.39 eV all of them do, a spread of 0.21 eV. The first polarisation lies along b and the last along c, 90° apart.", "Up to 10 eV, the mean ε₂, smoothed by 0.1 eV, has peaks of 5.5 at 3.8 eV, 4.4 at 6.7 eV and 5.6 at 8.8 eV.", "Sunlight (AM1.5G) offers 1.5 mA/cm² above the band gap of 3.07 eV, of which a film 500 nm thick on a mirror, with no reflection at its front, absorbs 1.0 by direct transitions. With only the radiative loss of a perfect absorber with that gap, a film's efficiency would be 2.6%.", "The remaining notes are on the crystal's structure and ground state.", "The ground state's moments on plutonium are the spins alone, without the orbital moments that spin–orbit coupling brings. The real moments on plutonium, and their order, may be quite different, or they may vanish."]}, "run_times": {"this_property": ["HSE06 single point with band energies, 2 runs (22 atoms, 30 k-points, bands at 8 k-points, spin-polarised): 11 min each on 16 vCPUs (Intel Xeon).", "PBEsol+U single point, 2 runs (22 atoms, 12 k-points, spin-polarised): 31 s each on 4 vCPUs (Intel Xeon).", "PBEsol+U search for the lowest filling of the orbitals (22 atoms, 12 k-points, spin-polarised, light settings): 43 s on 4 vCPUs (Intel Xeon).", "r²SCAN single point with independent-particle optics, 2 runs (22 atoms, 144 k-points, spin-polarised): 52 s (1 k-point for the optics, 79 empty bands) and 15 min (111 empty bands, k·p interpolation between the k-points) on 16 vCPUs (Intel Xeon).", "Together these used 10 vCPU-hours."]}}